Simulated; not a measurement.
{"formula": "Mg(XeF2)2(AsF6)2", "space_group": "Pbam", "property": "Bader charges", "method": {"name": "r²SCAN+rVV10, with Bader's analysis of the density", "program": "our DFT code", "known_error": "In our tests on over 100 crystals, our DFT code's and VASP's mean charges of an element differed by 0.01 e in the median, and by about 0.3 e at most, in perchlorates, where our DFT code's match a calculation with all the electrons."}, "notes": ["Sites are numbered by element in the order of the structure's list, and are given only where an element's atoms differ by 0.05 e or more.", "A Bader charge is not an oxidation state: in a salt it's usually smaller, and in an alloy it also counts how the atoms share the space.", "Our own script averages the atoms' charges, and gives any maximum of the density on a bond between two like atoms of a non-metal or metalloid to those atoms.", "The values leave out spin–orbit coupling.", "The remaining notes are on the crystal's structure and ground state.", "The gap of a halide in r²SCAN+rVV10 is typically 25 to 35% too narrow, by our tests.", "With spin–orbit coupling a gap in r²SCAN+rVV10 is usually too narrow, so it needn't be nearer the real one than the gap without."], "caution": "The crystal's structure or ground state is in some doubt; see the notes after the results.", "structure": {"cell": {"a": 9.13, "b": 13.553, "c": 5.37}, "sites": [["Mg", "2a", 0, 0, 0], ["As", "4h", 0.2328, 0.075, 0.5], ["Xe", "4g", 0.1362, 0.3362, 0], ["F", "4g", -0.0419, 0.2569, 0], ["F", "4g", 0.1731, 0.9198, 0], ["F", "4h", 0.2421, 0.2013, 0.5], ["F", "4h", 0.2945, 0.4494, 0.5], ["F", "8i", 0.0909, 0.0851, 0.2694], ["F", "8i", 0.1388, 0.5657, 0.2681]], "relaxed_in": "r²SCAN+rVV10", "starting_structure": "a measured one from the Crystallography Open Database"}, "values": {"mean_charges_e": {"Mg": 1.81, "As": 3.27, "Xe": 1.31, "F": -0.69}, "charges_of_unlike_sites_e": {"F1": -0.57, "F2": -0.71, "F3": -0.68, "F4": -0.68, "F5": -0.74, "F6": -0.69}, "mean_basin_volumes_Å3": {"Mg": 4.6, "As": 5.0, "Xe": 32.1, "F": 14.7}}, "ground_state": {"method": "r²SCAN+rVV10", "program": "our DFT code", "energy_above_hull_meV_per_atom": 0, "magnetic_order": "none"}, "notes_on_the_results": {"notes": ["The basins leave out 5% of the cell, where the density is under 0.001 electrons per bohr³.", "The remaining notes are on the crystal's structure and ground state.", "The crystal's relaxation moved far from the starting structure.", "Its volume ends 8% smaller and its cell's b ends 11% shorter than in the measured structure from which it began. The calculation leaves out thermal and zero-point expansion.", "The ground state's band edges weren't searched for again with spin–orbit coupling, so its gap with that may be too wide."]}, "run_times": {"this_property": ["Our DFT code, r²SCAN+rVV10 single point with Bader charges (42 atoms, 60 k-points): 48 s on 16 vCPUs (AMD EPYC)."]}}